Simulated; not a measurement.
{"material": "amorphous Si₀.₉La₀.₁O₁.₄₂N₀.₃₅ on GaAs", "family": "amorphous insulators on silicon, germanium and other cubic channels", "design": {"channel": "GaAs", "host": "Si", "guest": "La", "share": 0.1, "nitrogen": 0.2}, "what": "one periodic stack of amorphous Si₀.₉La₀.₁O₁.₄₂N₀.₃₅ and GaAs(001), with two interfaces", "formula": "Ga48La5As40N21O84Si48", "method": "A stack is periodic, with two abrupt interfaces on GaAs(001), and has no native oxide, interlayer, hydrogen or fixed charge. Both of the channel's faces end in Ga. The insulator has just enough extra anions to take the electrons of the faces' cut bonds. The insulator was melted and quenched between the faces by the learned potential PET-MAD, with every mass set to 25 u, under restraints that keep the channel whole, its back bonds free of anions, the anions apart and the film unpolarised. Then r²SCAN relaxed it for up to about eight steps at one k-point, with the channel's inner planes held, and lined up the two sides by the potentials at their atoms. The insulator's edges are medians over 6 cells of the glass alone, which PET-MAD quenched and r²SCAN relaxed. They are from PBE0 with 1/ε∞ of exact exchange, in one snapshot of PET-MAD's zero-point and 300 K vibrations. The channel's edges are HSE06's at r²SCAN's lattice, with the valence edge raised as spin–orbit coupling raises r²SCAN's. The code is our DFT code, but for the channel's lattice and spin–orbit shift and the glass's ε∞, which are VASP's.", "check_against_measurements": {"summary": "This method failed its check, against internal photoemission from one group on 12 channels and photoemission from seven groups on silicon. Between channels, a change in the insulator's conduction edge over the channel's valence edge was 0.68 eV off (root mean square), where 0.5 was allowed and predicting no change gives 0.70. A change of insulator was 0.69 eV off for electrons, against 0.64, and 0.87 for holes, against 0.92. Without silica, both were about twice as far off as predicting no change. Against internal photoemission, the conduction edges of insulators other than silica lay 0.5 eV too low on silicon, on average, and 0.5 eV too high on germanium. Barriers for holes were 0.7 eV too high on average, and Al₂O₃'s and HfO₂'s on silicon 0.9 to 2.3 eV too high. Nine of the alloy channels weren't compared, SiGe among them. The channel's gap, which the barrier for electrons subtracts, is unchecked, as are the density, the permittivity and the bonds.", "properties": {}}, "caveats": ["The potential feels no long-range field, and it sets where the ions near the interface end up, and so the interface's dipole. Melting eight pairs again in r²SCAN moved their mean barriers by up to 0.7 eV, and the standard errors leave that out.", "A stack has a gap if r²SCAN gives it over 0.3 eV at its one k-point. The others are averaged in, and the mean is unsound if they are the majority.", "By our own rule, a cell is partly crystallised if its cations' strongest Bragg peak is over half a perfect crystal's. Glassy ones have 0.15 to 0.4 of it, and some lie between.", "The hybrid's gaps of these glasses can miss those of real films by about 2 eV either way. Silica's is 9.9 eV against a measured 8.9 (Afanas'ev and Stesmans, 2000)."], "this_stack": {"electron_barrier_ev": 2.325, "hole_barrier_ev": 3.41, "r2scan_gap_at_one_k_point_ev": 1.449}, "mean_of_all_stacks": {"electron_barrier_ev": 3.13, "hole_barrier_ev": 2.609, "percent_with_a_gap": 80.0}, "partly_crystallised": false, "strongest_bragg_peak_of_the_cations": 0.147, "mean_atom_of_the_channel_faces": {"bonds_to_insulator_anions": 2.0, "bonds_to_insulator_cations": 0.25, "bonds_along_the_face": 0.0, "share_with_under_four_bonds": 0.062}, "largest_force_left_ev_angstrom": 0.134, "quench_ps": 13.8, "structure_from_learned_potential": {"lattice_angstrom": [[11.336, 0.0, 0.0], [0.0, 11.336, 0.0], [0.0, 0.0, 33.54]], "sites_fractional": [["Ga", 0.001, 0.982, 0.4318], ["Ga", 0.2373, 0.2446, 0.4231], ["Ga", 0.0507, 0.5169, 0.4179], ["Ga", 0.2421, 0.75, 0.4105], ["Ga", 0.4437, 0.9494, 0.4226], ["Ga", 0.7411, 0.255, 0.4019], ["Ga", 0.4793, 0.5835, 0.4328], ["Ga", 0.7892, 0.7556, 0.42], ["As", 0.1367, 0.372, 0.3752], ["As", 0.3682, 0.1166, 0.383], ["As", 0.1177, 0.8887, 0.377], ["As", 0.375, 0.6262, 0.3732], ["As", 0.5975, 0.3897, 0.3835], ["As", 0.8878, 0.1175, 0.3845], ["As", 0.6273, 0.8728, 0.3858], ["As", 0.8865, 0.612, 0.3783], ["Ga", 0.0017, 0.2517, 0.3374], ["Ga", 0.2494, 0.0043, 0.3366], ["Ga", 0.9983, 0.7497, 0.3374], ["Ga", 0.2511, 0.497, 0.3341], ["Ga", 0.4969, 0.2456, 0.3393], ["Ga", 0.7474, 0.9967, 0.3401], ["Ga", 0.5107, 0.7565, 0.3377], ["Ga", 0.746, 0.4961, 0.3387], ["As", 0.125, 0.125, 0.2958], ["As", 0.375, 0.375, 0.2958], ["As", 0.125, 0.625, 0.2958], ["As", 0.375, 0.875, 0.2958], ["As", 0.625, 0.125, 0.2958], ["As", 0.875, 0.375, 0.2958], ["As", 0.625, 0.625, 0.2958], ["As", 0.875, 0.875, 0.2958], ["Ga", 0.0, 0.0, 0.2535], ["Ga", 0.25, 0.25, 0.2535], ["Ga", 0.0, 0.5, 0.2535], ["Ga", 0.25, 0.75, 0.2535], ["Ga", 0.5, 0.0, 0.2535], ["Ga", 0.75, 0.25, 0.2535], ["Ga", 0.5, 0.5, 0.2535], ["Ga", 0.75, 0.75, 0.2535], ["As", 0.125, 0.375, 0.2113], ["As", 0.375, 0.125, 0.2113], ["As", 0.125, 0.875, 0.2113], ["As", 0.375, 0.625, 0.2113], ["As", 0.625, 0.375, 0.2113], ["As", 0.875, 0.125, 0.2113], ["As", 0.625, 0.875, 0.2113], ["As", 0.875, 0.625, 0.2113], ["Ga", 0.0, 0.25, 0.169], ["Ga", 0.25, 0.0, 0.169], ["Ga", 0.0, 0.75, 0.169], ["Ga", 0.25, 0.5, 0.169], ["Ga", 0.5, 0.25, 0.169], ["Ga", 0.75, 0.0, 0.169], ["Ga", 0.5, 0.75, 0.169], ["Ga", 0.75, 0.5, 0.169], ["As", 0.125, 0.125, 0.1268], ["As", 0.375, 0.375, 0.1268], ["As", 0.125, 0.625, 0.1268], ["As", 0.375, 0.875, 0.1268], ["As", 0.625, 0.125, 0.1268], ["As", 0.875, 0.375, 0.1268], ["As", 0.625, 0.625, 0.1268], ["As", 0.875, 0.875, 0.1268], ["Ga", 0.0028, 0.0049, 0.081], ["Ga", 0.2436, 0.257, 0.0821], ["Ga", 0.9948, 0.5081, 0.0843], ["Ga", 0.2468, 0.7514, 0.0829], ["Ga", 0.5057, 0.9996, 0.0863], ["Ga", 0.7497, 0.2526, 0.0813], ["Ga", 0.5002, 0.501, 0.0859], ["Ga", 0.7401, 0.7587, 0.0873], ["As", 0.1235, 0.4019, 0.0391], ["As", 0.3846, 0.1235, 0.0458], ["As", 0.1358, 0.8831, 0.0378], ["As", 0.3727, 0.6174, 0.0433], ["As", 0.6195, 0.3877, 0.039], ["As", 0.8744, 0.1292, 0.0364], ["As", 0.63, 0.8844, 0.043], ["As", 0.8699, 0.6469, 0.0471], ["Ga", 0.0224, 0.2484, 0.9999], ["Ga", 0.2722, 0.0088, 0.9957], ["Ga", 0.9843, 0.7757, 0.0014], ["Ga", 0.2733, 0.5033, 0.9886], ["Ga", 0.4687, 0.2705, 0.0018], ["Ga", 0.7736, 0.9757, 0.994], ["Ga", 0.496, 0.7554, 0.0086], ["Ga", 0.7552, 0.5244, 0.0034], ["Si", 0.0469, 0.1081, 0.7571], ["O", 0.5174, 0.0975, 0.9032], ["O", 0.6822, 0.3751, 0.5562], ["N", 0.2892, 0.5815, 0.8534], ["O", 0.644, 0.6043, 0.5159], ["La", 0.036, 0.4192, 0.8004], ["O", 0.4712, 0.7491, 0.9101], ["Si", 0.2346, 0.8879, 0.8706], ["O", 0.9554, 0.8903, 0.5453], ["O", 0.3887, 0.964, 0.6021], ["Si", 0.0194, 0.809, 0.5812], ["O", 0.8909, 0.3091, 0.5543], ["O", 0.7498, 0.7476, 0.7644], ["La", 0.5189, 0.883, 0.6596], ["Si", 0.8201, 0.2075, 0.7932], ["Si", 0.7432, 0.6105, 0.7817], ["O", 0.0381, 0.448, 0.4678], ["Si", 0.2658, 0.3094, 0.8654], ["Si", 0.538, 0.9763, 0.5037], ["Si", 0.6149, 0.1467, 0.9353], ["N", 0.9924, 0.8251, 0.7955], ["O", 0.8859, 0.0803, 0.4971], ["Si", 0.9243, 0.7613, 0.6651], ["Si", 0.3539, 0.5268, 0.8975], ["O", 0.2716, 0.7675, 0.5202], ["La", 0.2304, 0.6668, 0.6662], ["O", 0.8616, 0.627, 0.666], ["O", 0.7726, 0.0917, 0.5622], ["O", 0.9266, 0.7962, 0.6171], ["Si", 0.2542, 0.9429, 0.6217], ["O", 0.8406, 0.471, 0.6067], ["O", 0.2177, 0.4477, 0.7363], ["Si", 0.0402, 0.3484, 0.9067], ["O", 0.3609, 0.2794, 0.7259], ["O", 0.3538, 0.6321, 0.718], ["N", 0.6776, 0.6113, 0.8983], ["O", 0.0704, 0.9643, 0.4838], ["O", 0.4147, 0.5212, 0.7816], ["O", 0.3012, 0.6688, 0.5932], ["Si", 0.8843, 0.0287, 0.6845], ["Si", 0.7894, 0.3518, 0.5868], ["O", 0.9203, 0.1129, 0.7802], ["N", 0.4832, 0.4945, 0.8667], ["N", 0.3539, 0.8219, 0.4437], ["O", 0.2969, 0.8658, 0.6602], ["O", 0.6733, 0.949, 0.7377], ["O", 0.317, 0.331, 0.9787], ["O", 0.0364, 0.2572, 0.6107], ["N", 0.1885, 0.0832, 0.6251], ["O", 0.3518, 0.9648, 0.8779], ["Si", 0.7791, 0.2805, 0.8768], ["O", 0.0976, 0.2146, 0.4541], ["O", 0.7872, 0.1915, 0.8393], ["Si", 0.7288, 0.2717, 0.6719], ["O", 0.0, 0.0669, 0.7106], ["N", 0.6103, 0.0387, 0.6172], ["O", 0.6983, 0.1743, 0.7686], ["Si", 0.2121, 0.7401, 0.5636], ["O", 0.6922, 0.5328, 0.7461], ["O", 0.4926, 0.8414, 0.509], ["O", 0.5504, 0.2552, 0.957], ["N", 0.2269, 0.8127, 0.8258], ["N", 0.0906, 0.268, 0.9449], ["Si", 0.9435, 0.7113, 0.8196], ["Si", 0.7531, 0.0946, 0.5148], ["Si", 0.6652, 0.3534, 0.509], ["N", 0.0728, 0.6885, 0.5563], ["Si", 0.992, 0.0123, 0.5215], ["Si", 0.7193, 0.5741, 0.4763], ["O", 0.9081, 0.6761, 0.9179], ["O", 0.7515, 0.4323, 0.4797], ["O", 0.1654, 0.1544, 0.0031], ["N", 0.2998, 0.0998, 0.9459], ["O", 0.912, 0.3234, 0.8874], ["O", 0.4237, 0.5466, 0.6435], ["Si", 0.4873, 0.0662, 0.5888], ["Si", 0.3016, 0.5569, 0.7539], ["O", 0.663, 0.0416, 0.9623], ["O", 0.3135, 0.3645, 0.8233], ["N", 0.1201, 0.2397, 0.7599], ["O", 0.4007, 0.1842, 0.5902], ["Si", 0.5116, 0.5448, 0.5184], ["O", 0.6415, 0.6021, 0.436], ["O", 0.057, 0.7435, 0.6793], ["Si", 0.7914, 0.714, 0.8946], ["O", 0.639, 0.7526, 0.6961], ["Si", 0.7336, 0.8243, 0.7244], ["Si", 0.3866, 0.4909, 0.8279], ["Si", 0.3756, 0.0858, 0.902], ["N", 0.3268, 0.5935, 0.9417], ["O", 0.3825, 0.1653, 0.6632], ["N", 0.7923, 0.4023, 0.6806], ["Si", 0.6322, 0.5185, 0.8627], ["O", 0.1111, 0.3195, 0.5283], ["Si", 0.3462, 0.7459, 0.936], ["Si", 0.194, 0.6688, 0.828], ["O", 0.8356, 0.7414, 0.8502], ["O", 0.4711, 0.5501, 0.5639], ["N", 0.4249, 0.6165, 0.4846], ["N", 0.7487, 0.247, 0.621], ["La", 0.5997, 0.5419, 0.6915], ["O", 0.8601, 0.492, 0.9638], ["O", 0.7069, 0.8133, 0.9165], ["O", 0.704, 0.3947, 0.8631], ["Si", 0.3858, 0.7631, 0.4893], ["O", 0.2366, 0.7987, 0.9095], ["Si", 0.6677, 0.0898, 0.732], ["Si", 0.4628, 0.2168, 0.6992], ["Si", 0.0208, 0.2564, 0.5576], ["Si", 0.9658, 0.574, 0.9453], ["O", 0.6819, 0.9805, 0.4992], ["Si", 0.6026, 0.7144, 0.9263], ["O", 0.2611, 0.3566, 0.4636], ["O", 0.5274, 0.1038, 0.7192], ["O", 0.8878, 0.8789, 0.9764], ["N", 0.0346, 0.1069, 0.5589], ["O", 0.1995, 0.6146, 0.7816], ["O", 0.6922, 0.2161, 0.4974], ["N", 0.8452, 0.8733, 0.6906], ["Si", 0.3006, 0.1954, 0.6248], ["O", 0.8292, 0.6612, 0.4702], ["N", 0.1628, 0.8631, 0.5913], ["O", 0.3033, 0.3922, 0.9025], ["N", 0.9064, 0.0544, 0.6325], ["O", 0.0559, 0.6306, 0.8389], ["O", 0.1301, 0.6532, 0.435], ["O", 0.1206, 0.3246, 0.8644], ["N", 0.7607, 0.1275, 0.6923], ["Si", 0.1031, 0.905, 0.8115], ["O", 0.0333, 0.4601, 0.6496], ["O", 0.0511, 0.6451, 0.9754], ["O", 0.6596, 0.5828, 0.8197], ["O", 0.0453, 0.4884, 0.9166], ["O", 0.9035, 0.8553, 0.4402], ["Si", 0.2239, 0.2205, 0.9637], ["Si", 0.215, 0.3029, 0.7294], ["O", 0.8707, 0.3376, 0.7849], ["Si", 0.4402, 0.6236, 0.604], ["O", 0.7262, 0.206, 0.9124], ["O", 0.1173, 0.9663, 0.8579], ["O", 0.3175, 0.1818, 0.871], ["O", 0.5207, 0.7361, 0.6141], ["O", 0.372, 0.8243, 0.9758], ["Si", 0.8817, 0.4876, 0.6538], ["La", 0.0192, 0.7298, 0.4882], ["O", 0.511, 0.0568, 0.5419], ["O", 0.2403, 0.3282, 0.6198], ["O", 0.5798, 0.2968, 0.6844], ["O", 0.5967, 0.6746, 0.9728], ["Si", 0.1141, 0.3429, 0.6438], ["O", 0.8851, 0.5946, 0.7936], ["O", 0.1294, 0.0075, 0.7774], ["Si", 0.1254, 0.338, 0.4793], ["Si", 0.0392, 0.0987, 0.6111], ["Si", 0.7486, 0.0988, 0.6099], ["O", 0.1497, 0.2854, 0.6852], ["O", 0.4847, 0.0387, 0.4651], ["O", 0.5331, 0.4083, 0.5013]]}, "structure_after_r2scan": {"lattice_angstrom": [[11.336, 0.0, 0.0], [0.0, 11.336, 0.0], [0.0, 0.0, 33.54]], "sites_fractional": [["Ga", 0.9928, 0.9716, 0.4325], ["Ga", 0.2384, 0.2435, 0.4257], ["Ga", 0.0505, 0.5154, 0.4194], ["Ga", 0.2442, 0.7456, 0.4112], ["Ga", 0.4521, 0.9428, 0.4221], ["Ga", 0.7437, 0.2531, 0.3995], ["Ga", 0.4684, 0.6278, 0.4372], ["Ga", 0.7802, 0.7484, 0.4226], ["As", 0.1362, 0.3687, 0.3767], ["As", 0.3677, 0.1141, 0.3848], ["As", 0.119, 0.8864, 0.3792], ["As", 0.3746, 0.6215, 0.3737], ["As", 0.6015, 0.3888, 0.3842], ["As", 0.888, 0.1136, 0.3842], ["As", 0.6287, 0.8694, 0.3848], ["As", 0.8858, 0.6111, 0.3804], ["Ga", 0.0013, 0.2508, 0.3374], ["Ga", 0.2489, 0.0044, 0.3373], ["Ga", 0.998, 0.7484, 0.3384], ["Ga", 0.2484, 0.4936, 0.3345], ["Ga", 0.4972, 0.2456, 0.3399], ["Ga", 0.7464, 0.9962, 0.3393], ["Ga", 0.5074, 0.7539, 0.3374], ["Ga", 0.747, 0.4953, 0.3389], ["As", 0.125, 0.125, 0.2958], ["As", 0.375, 0.375, 0.2958], ["As", 0.125, 0.625, 0.2958], ["As", 0.375, 0.875, 0.2958], ["As", 0.625, 0.125, 0.2958], ["As", 0.875, 0.375, 0.2958], ["As", 0.625, 0.625, 0.2958], ["As", 0.875, 0.875, 0.2958], ["Ga", 0.0, 0.0, 0.2535], ["Ga", 0.25, 0.25, 0.2535], ["Ga", 0.0, 0.5, 0.2535], ["Ga", 0.25, 0.75, 0.2535], ["Ga", 0.5, 0.0, 0.2535], ["Ga", 0.75, 0.25, 0.2535], ["Ga", 0.5, 0.5, 0.2535], ["Ga", 0.75, 0.75, 0.2535], ["As", 0.125, 0.375, 0.2113], ["As", 0.375, 0.125, 0.2113], ["As", 0.125, 0.875, 0.2113], ["As", 0.375, 0.625, 0.2113], ["As", 0.625, 0.375, 0.2113], ["As", 0.875, 0.125, 0.2113], ["As", 0.625, 0.875, 0.2113], ["As", 0.875, 0.625, 0.2113], ["Ga", 0.0, 0.25, 0.169], ["Ga", 0.25, 0.0, 0.169], ["Ga", 0.0, 0.75, 0.169], ["Ga", 0.25, 0.5, 0.169], ["Ga", 0.5, 0.25, 0.169], ["Ga", 0.75, 0.0, 0.169], ["Ga", 0.5, 0.75, 0.169], ["Ga", 0.75, 0.5, 0.169], ["As", 0.125, 0.125, 0.1268], ["As", 0.375, 0.375, 0.1268], ["As", 0.125, 0.625, 0.1268], ["As", 0.375, 0.875, 0.1268], ["As", 0.625, 0.125, 0.1268], ["As", 0.875, 0.375, 0.1268], ["As", 0.625, 0.625, 0.1268], ["As", 0.875, 0.875, 0.1268], ["Ga", 0.0013, 0.0034, 0.0811], ["Ga", 0.2426, 0.2566, 0.0825], ["Ga", 0.9921, 0.5083, 0.0842], ["Ga", 0.2477, 0.7494, 0.0833], ["Ga", 0.5054, 0.9982, 0.0865], ["Ga", 0.7477, 0.2537, 0.0809], ["Ga", 0.5022, 0.4975, 0.0862], ["Ga", 0.741, 0.7576, 0.0875], ["As", 0.118, 0.3961, 0.0399], ["As", 0.3813, 0.1214, 0.0475], ["As", 0.1311, 0.8759, 0.0388], ["As", 0.3675, 0.6077, 0.045], ["As", 0.6186, 0.3874, 0.0385], ["As", 0.8679, 0.1238, 0.037], ["As", 0.6249, 0.8777, 0.0432], ["As", 0.8623, 0.6395, 0.0471], ["Ga", 0.016, 0.2411, 0.0012], ["Ga", 0.2617, 0.0085, 0.9995], ["Ga", 0.978, 0.7667, 0.0029], ["Ga", 0.2664, 0.4897, 0.9908], ["Ga", 0.4668, 0.2659, 0.0038], ["Ga", 0.7657, 0.9689, 0.9948], ["Ga", 0.4928, 0.742, 0.0106], ["Ga", 0.7324, 0.5395, 0.9999], ["Si", 0.0455, 0.0931, 0.7579], ["O", 0.5045, 0.0897, 0.9048], ["O", 0.6809, 0.366, 0.5559], ["N", 0.2747, 0.5617, 0.8561], ["O", 0.6381, 0.593, 0.5196], ["La", 0.0354, 0.4068, 0.7979], ["O", 0.4695, 0.7295, 0.9142], ["Si", 0.227, 0.8697, 0.8733], ["O", 0.9539, 0.8897, 0.5469], ["O", 0.388, 0.9651, 0.6005], ["Si", 0.0167, 0.8068, 0.582], ["O", 0.8926, 0.3077, 0.5544], ["O", 0.7397, 0.739, 0.7645], ["La", 0.52, 0.8813, 0.6578], ["Si", 0.8186, 0.1949, 0.7942], ["Si", 0.7324, 0.6003, 0.7808], ["O", 0.0397, 0.4524, 0.4706], ["Si", 0.2553, 0.2935, 0.8663], ["Si", 0.5364, 0.9745, 0.5049], ["Si", 0.6052, 0.1357, 0.9361], ["N", 0.9852, 0.8128, 0.7973], ["O", 0.8847, 0.0758, 0.4972], ["Si", 0.9175, 0.7553, 0.6653], ["Si", 0.3453, 0.5081, 0.899], ["O", 0.2658, 0.7761, 0.5218], ["La", 0.2258, 0.6754, 0.6665], ["O", 0.8532, 0.621, 0.6658], ["O", 0.7719, 0.0898, 0.5617], ["O", 0.9236, 0.7925, 0.6178], ["Si", 0.2553, 0.9445, 0.6214], ["O", 0.8339, 0.4674, 0.6068], ["O", 0.2086, 0.4334, 0.7389], ["Si", 0.0315, 0.339, 0.908], ["O", 0.3591, 0.2734, 0.7255], ["O", 0.3276, 0.6317, 0.721], ["N", 0.6743, 0.5938, 0.8986], ["O", 0.0686, 0.9582, 0.484], ["O", 0.3998, 0.5136, 0.7831], ["O", 0.302, 0.6672, 0.5932], ["Si", 0.8827, 0.0218, 0.6844], ["Si", 0.7887, 0.3463, 0.5861], ["O", 0.9185, 0.1011, 0.7807], ["N", 0.4745, 0.4837, 0.8672], ["N", 0.3762, 0.7994, 0.4444], ["O", 0.301, 0.872, 0.6604], ["O", 0.6717, 0.9446, 0.7391], ["O", 0.3118, 0.3217, 0.9815], ["O", 0.036, 0.2543, 0.6106], ["N", 0.1884, 0.0831, 0.6249], ["O", 0.343, 0.9475, 0.882], ["Si", 0.7723, 0.2664, 0.8775], ["O", 0.0979, 0.2171, 0.4573], ["O", 0.7895, 0.1771, 0.8406], ["Si", 0.7308, 0.2664, 0.6721], ["O", 0.9989, 0.0528, 0.7114], ["N", 0.6087, 0.0394, 0.6174], ["O", 0.6958, 0.1648, 0.77], ["Si", 0.2094, 0.7388, 0.5648], ["O", 0.6778, 0.5263, 0.7449], ["O", 0.4883, 0.8429, 0.515], ["O", 0.5477, 0.2456, 0.9592], ["N", 0.218, 0.7937, 0.8289], ["N", 0.0847, 0.2606, 0.9467], ["Si", 0.933, 0.6975, 0.8194], ["Si", 0.7516, 0.0902, 0.5142], ["Si", 0.6577, 0.3469, 0.5085], ["N", 0.0713, 0.6861, 0.5583], ["Si", 0.9916, 0.0086, 0.5212], ["Si", 0.7121, 0.5726, 0.4789], ["O", 0.9056, 0.6693, 0.917], ["O", 0.7378, 0.4292, 0.4786], ["O", 0.1586, 0.1493, 0.0053], ["N", 0.293, 0.091, 0.9487], ["O", 0.9005, 0.3133, 0.8918], ["O", 0.4166, 0.545, 0.6467], ["Si", 0.4872, 0.0685, 0.5882], ["Si", 0.286, 0.5472, 0.7556], ["O", 0.6511, 0.0302, 0.9637], ["O", 0.3061, 0.3485, 0.8247], ["N", 0.1201, 0.2238, 0.7602], ["O", 0.401, 0.1862, 0.5901], ["Si", 0.5052, 0.5336, 0.5217], ["O", 0.6353, 0.6245, 0.4407], ["O", 0.0475, 0.7346, 0.6815], ["Si", 0.7858, 0.6999, 0.8943], ["O", 0.6323, 0.7507, 0.6966], ["Si", 0.7282, 0.8194, 0.725], ["Si", 0.3752, 0.4777, 0.829], ["Si", 0.3634, 0.0726, 0.9039], ["N", 0.3231, 0.5746, 0.9438], ["O", 0.3822, 0.164, 0.6625], ["N", 0.7968, 0.3953, 0.6817], ["Si", 0.6244, 0.503, 0.8623], ["O", 0.1146, 0.3232, 0.5304], ["Si", 0.3416, 0.7268, 0.9384], ["Si", 0.1801, 0.6508, 0.8311], ["O", 0.8234, 0.7282, 0.8495], ["O", 0.4702, 0.5328, 0.5682], ["N", 0.4185, 0.6151, 0.4914], ["N", 0.7512, 0.243, 0.6213], ["La", 0.6108, 0.5411, 0.6858], ["O", 0.8488, 0.4939, 0.9651], ["O", 0.7026, 0.7952, 0.9189], ["O", 0.6934, 0.3774, 0.8632], ["Si", 0.3856, 0.7618, 0.4945], ["O", 0.2319, 0.7799, 0.9122], ["Si", 0.6661, 0.0849, 0.7321], ["Si", 0.463, 0.2139, 0.6986], ["Si", 0.0221, 0.2546, 0.557], ["Si", 0.9585, 0.5678, 0.9458], ["O", 0.6798, 0.9749, 0.4998], ["Si", 0.6017, 0.6936, 0.9278], ["O", 0.2629, 0.3586, 0.4655], ["O", 0.5264, 0.1007, 0.719], ["O", 0.8818, 0.8726, 0.9792], ["N", 0.0344, 0.105, 0.5586], ["O", 0.1825, 0.5951, 0.785], ["O", 0.6898, 0.2107, 0.4972], ["N", 0.8398, 0.8668, 0.691], ["Si", 0.3002, 0.1957, 0.6241], ["O", 0.8284, 0.6504, 0.4749], ["N", 0.1606, 0.8585, 0.5943], ["O", 0.2986, 0.3716, 0.9041], ["N", 0.9064, 0.0508, 0.6327], ["O", 0.0408, 0.6161, 0.8413], ["O", 0.1335, 0.6508, 0.4373], ["O", 0.1108, 0.3151, 0.8657], ["N", 0.7611, 0.1225, 0.6931], ["Si", 0.0968, 0.8897, 0.8137], ["O", 0.0311, 0.457, 0.6494], ["O", 0.0441, 0.6377, 0.9763], ["O", 0.6526, 0.5676, 0.8194], ["O", 0.0382, 0.4781, 0.9189], ["O", 0.8931, 0.8492, 0.4444], ["Si", 0.218, 0.2135, 0.965], ["Si", 0.2122, 0.2902, 0.7292], ["O", 0.8671, 0.3261, 0.7867], ["Si", 0.4364, 0.6153, 0.6057], ["O", 0.7168, 0.1904, 0.9125], ["O", 0.1103, 0.9488, 0.8607], ["O", 0.2991, 0.1629, 0.8723], ["O", 0.5223, 0.7242, 0.6158], ["O", 0.3687, 0.803, 0.9784], ["Si", 0.8805, 0.4816, 0.6532], ["La", 0.0159, 0.7191, 0.4892], ["O", 0.5142, 0.0626, 0.5416], ["O", 0.24, 0.3285, 0.6208], ["O", 0.5813, 0.2925, 0.6843], ["O", 0.6046, 0.6517, 0.9756], ["Si", 0.1127, 0.34, 0.6438], ["O", 0.8746, 0.5839, 0.7925], ["O", 0.125, 0.9933, 0.7803], ["Si", 0.1273, 0.3415, 0.481], ["Si", 0.0386, 0.0964, 0.6107], ["Si", 0.7484, 0.0957, 0.6092], ["O", 0.1444, 0.2802, 0.6852], ["O", 0.4777, 0.0303, 0.4664], ["O", 0.5236, 0.3981, 0.5041]]}, "definitions": "The barrier for holes is the channel's valence edge less the insulator's, and that for electrons is the insulator's conduction edge less the channel's. By our own rule, the glass's valence edge passes over one filled level for every 20 anions, which in oxides usually puts it 0.2 to 0.7 eV under the highest, and with nitrogen can put it further. Its conduction edge passes over up to as many empty levels that are spread over fewer than ten atoms.", "run_times": ["r²SCAN and HSE06 on the channel's crystal in our DFT code (8 atoms): 46 s on 16 vCPUs (Intel Xeon).", "melt, quench and vibrations of the glass with PET-MAD, 6 runs (111 atoms): 949 to 2,438 s each on 4 vCPUs (AMD EPYC, Intel Xeon).", "r²SCAN relaxation of the glass in our DFT code, 6 runs (111 atoms): 104 to 341 s each on 16 vCPUs (AMD EPYC, Intel Xeon).", "levels of the glass in our DFT code, once with HSE06 and twice with dielectric-dependent PBE0, 6 runs (111 atoms): 205 to 1,278 s each on 16 vCPUs (AMD EPYC, Intel Xeon).", "melt and quench of the insulator on the channel with PET-MAD, 10 runs (246 atoms): 539 to 1,378 s each on 16 vCPUs (AMD EPYC, Intel Xeon).", "r²SCAN relaxation of the stack in our DFT code, 10 runs (246 atoms): 223 to 538 s each on 16 vCPUs (AMD EPYC, Intel Xeon)."]}